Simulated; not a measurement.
{"formula": "AuAsF6", "space_group": "F-43m", "property": "electric field gradients and quadrupole couplings", "method": {"name": "r²SCAN", "program": "dft", "known_error": "In our tests on 74 crystals, 83 quadrupole couplings of various elements lay typically 10% from the measured ones, and within 25% four times in five, though small ones can be far off."}, "notes": ["The gradients are for atoms at rest. Vzz is the tensor's principal value of largest size.", "Spin–orbit coupling is left out, which can move the gradients at and beside Au. In our tests it moved some heavy elements' by next to nothing, and Bi's in Bi₂Se₃ by over half.", "The remaining notes are on the crystal's structure and ground state.", "In our tests on compounds of Rh, Ir, Pd, Pt or Au with oxygen or a halogen, the gap in r²SCAN was typically 30 to 50% narrower than HSE06's, which may itself be too wide.", "With spin–orbit coupling a gap in r²SCAN is usually too narrow, so it needn't be nearer the real one than the gap without."], "structure": {"cell": {"a": 7.82}, "sites": [["Au", "4a", 0, 0, 0], ["As", "4c", 0.25, 0.25, 0.25], ["F", "24g", 0.0271, 0.25, 0.25]], "relaxed_in": "r²SCAN", "starting_structure": "a calculated one from the Open Quantum Materials Database"}, "values": {"sites": {"Au": {"Vzz_1e21_V_per_m2": 0.0}, "As": {"Vzz_1e21_V_per_m2": 0.0}, "F": {"Vzz_1e21_V_per_m2": 18.3, "asymmetry": 0.31, "Vzz_axis": "along ⟨100⟩ (towards a neighbouring As)"}}}, "ground_state": {"method": "r²SCAN", "program": "dft", "energy_above_hull_meV_per_atom": 83, "magnetic_order": "none"}, "notes_on_the_results": {"notes": ["By Löwdin's projections, F's p orbital along the axis of Vzz holds 1.68 electrons, and the two across it 1.94 each on average. These counts move charge from anions to cations, so they compare only between sites with like neighbours, and to about 0.03 electron. In our tests such counts followed large changes of a gradient, but not always those of about 10%."]}, "run_times": {"this_property": ["r²SCAN single point with electric field gradients (8 atoms, 7×7×7 k-mesh): 7 s on 4 vCPUs (Intel Xeon).", "r²SCAN single point (8 atoms, 7×7×7 k-mesh): 7 s on 4 vCPUs (Intel Xeon).", "Together these used 56 vCPU-seconds."]}}